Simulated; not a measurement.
{"formula": "Ba2GdNbO6", "space_group": "Fm-3m", "property": "magnetocrystalline anisotropy and orbital moments", "method": {"name": "r²SCAN with spin–orbit coupling, by second variation with a local stand-in for r²SCAN's exchange–correlation kernel in the spins' response", "program": "dft", "known_error": "We haven't tested its orbital moments against measurements."}, "notes": ["These values belong to the calculated collinear order, which may well not be the real one, and another order would have others.", "The crystal and its order are cubic, so to second order in the coupling no direction is favoured. The fourth-order constant that is left isn't calculated.", "Orbital moments are means over a site's atoms, within atomic spheres, in second variation, and positive where parallel to the atom's spin.", "The finest k-mesh has 64 points, with 93 empty bands and a smearing of 0.05 eV.", "The remaining notes are on the crystal's structure and ground state.", "A measured crystal that otherwise matches it is reported with a distortion to a lower symmetry, which the calculated one lacks.", "In a wide-gap oxide of Ti, V, Nb, Ta, Mo or W, the gap in r²SCAN is typically 0 to 15% below the measured edge of absorption, by our tests.", "r²SCAN can choose the wrong magnetic order, or give one to a crystal that really has none."], "caution": "The crystal's structure or ground state is in some doubt; see the notes after the results.", "values": {"anisotropy_constant_MJ_per_m3": null, "spin_magnetisation_T": 0.53, "orbital_moments_μB": {"spins along a": {"Gd": 0.012}}}, "structure": {"cell": {"a": 8.521}, "sites": [["Ba", "8c", 0.25, 0.25, 0.25], ["Gd", "4a", 0, 0, 0], ["Nb", "4b", 0.5, 0.5, 0.5], ["O", "24e", 0.2659, 0, 0]], "relaxed_in": "r²SCAN", "starting_structure": "a calculated one from the Materials Project"}, "ground_state": {"method": "r²SCAN", "program": "dft", "energy_above_hull_meV_per_atom": 5, "magnetic_order": "ferromagnetic", "kind_of_order_is_decided_in_this_method": false}, "notes_on_the_results": {"notes": ["Spin–orbit coupling is added to the collinear state by second variation. In r²SCAN the spin moments within atomic spheres are Gd 6.83 μB. Without spin–orbit coupling, and on a rough k-mesh, the gap is about 3.3 eV.", "The remaining notes are on the crystal's structure and ground state.", "The crystal lies 5 meV per atom above another structure of this formula, a measured one (COD 1528500) in space group I4/m.", "The magnetic order is undecided, since the lowest states are too close to rank with confidence.", "The gap depends on the order: in r²SCAN and on the same k-points, another state, with opposed spins and no net moment, has a gap that is 0.23 eV wider."]}, "run_times": {"this_property": ["r²SCAN single point with force-theorem magnetic anisotropy (10 atoms, 4×4×4 k-mesh, spin-polarised): 19 s on 4 vCPUs (AMD EPYC)."]}}